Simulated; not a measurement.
{"formula": "CaCu(AsO4)(OH)", "space_group": "P2_12_12_1", "property": "magnetic ground state among collinear orders", "method": {"name": "r²SCAN+U (U = 3 eV on Cu)", "program": "dft", "known_error": "It can choose the wrong order, or give one to a crystal that really has none, and on three antiferromagnets of divalent Cu in our tests, r²SCAN with a U made the strongest coupling 1.3 to 1.9 times the measured one. Its competing phases and elements may have used one too. Put on one zero, their energies agreed within 0.13 meV per atom in nine of ten, but about one magnetic run in fifty ended in another state."}, "notes": ["The moments are spins alone, and a site's is that within a sphere whose radius is about 0.4 of its atom's shortest bond.", "A label such as O1 counts that element's sites, in the structure's order.", "In our tests on ten oxides and oxychlorides of divalent Cu, the gap in r²SCAN with a U missed measured ones by 0.4 eV on average, and was from 1.0 too narrow to 0.4 too wide."], "caution": "Some of these results are doubtful; see the notes after them.", "values": {"magnetic_order": "antiferromagnetic", "kind_of_order_is_decided_in_this_method": false, "net_moment_μB_per_formula_unit": 0.0, "site_moments_μB": {"Cu": [0.73, -0.73], "O1": [0.06, -0.06], "O2": [0.08, -0.08]}, "list_of_orders": [{"order": "spins opposed in half of the Cu–Cu pairs at 2.91 Å, none at 5.87 Å and none at 5.95 Å", "energy_meV_per_magnetic_atom": -0.2}, {"order": "the ground state's order (spins opposed in none of the Cu–Cu pairs at 2.91 Å, all at 5.87 Å and all at 5.95 Å)", "energy_meV_per_magnetic_atom": -0.1}, {"order": "spins opposed in half of the Cu–Cu pairs at 2.91 Å, half at 5.87 Å and half at 5.95 Å", "energy_meV_per_magnetic_atom": -0.1}, {"order": "spins opposed in half of the Cu–Cu pairs at 2.91 Å, all at 5.87 Å and none at 5.95 Å", "energy_meV_per_magnetic_atom": -0.1}, {"order": "parallel spins", "energy_meV_per_magnetic_atom": 0}, {"order": "spins opposed in all of the Cu–Cu pairs at 2.91 Å, none at 5.87 Å and none at 5.95 Å", "energy_meV_per_magnetic_atom": 2.8}]}, "structure": {"cell": {"a": 5.822, "b": 7.378, "c": 9.241}, "sites": [["Ca", "4a", 0.0215, 0.133, 0.1762], ["Cu", "4a", 0.2502, 0.2544, 0.4997], ["H", "4a", -0.0143, 0.4924, 0.018], ["As", "4a", 0.0155, 0.6191, 0.6682], ["O", "4a", 0.0036, 0.1098, 0.4317], ["O", "4a", 0.005, 0.94, 0.9513], ["O", "4a", 0.0877, 0.7916, 0.5569], ["O", "4a", 0.236, 0.141, 0.7432], ["O", "4a", 0.2438, 0.6007, 0.7802]], "relaxed_in": "r²SCAN+U (U = 3 eV on Cu)", "starting_structure": "a measured one from the Crystallography Open Database"}, "ground_state": {"method": "r²SCAN+U", "program": "dft", "energy_above_hull_meV_per_atom": 0}, "notes_on_the_results": {"notes": ["By their coarse meshes of k-points, the list's energies can be several meV off.", "The magnetic order is undecided, since the lowest states are too close to rank with confidence. One of them has a net moment of 1.0 μB per formula unit, and the values are for another. Spins are parallel out to 5.82 Å, and opposed in all of the Cu–Cu pairs at 5.87 Å and in all at 5.95 Å. The spins form alternating (001) layers, 4.6 Å apart.", "This is the lowest state found from 17 collinear starts. The list's distances and energies, per Cu, are from rougher runs with fewer k-points, on the structure relaxed from parallel spins. With the full k-points, and relaxed only where that promised a gain, this state lies 0.1 meV per Cu below parallel spins. Relaxing this order promised next to no gain, so its structure is the one to which the parallel start relaxed. The gap depends on the order: in r²SCAN+U and on the same k-points, another state, with a net moment of 1.0 μB per formula unit, has a gap that is 0.13 eV narrower. In the rougher runs, an opposed order at −0.1 meV per Cu has a gap in r²SCAN+U that is 0.20 eV wider than parallel spins'. The list leaves out further states, from −0.1 up.", "The electrons with a U may settle in several states, and this is the lowest that a search found in this cell."]}}